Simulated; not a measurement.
{"formula": "BaCa3Se4", "space_group": "P4/mmm", "property": "band gap", "method": {"name": "HSE06, without phonons or spin–orbit coupling, but for the values that name the coupling", "program": "dft", "known_error": "In our tests on 150 semiconductors to which it gave 1 to 4 eV, HSE06 missed the measured gap by 0.3 eV on average, and was up to about 1 eV too narrow in ionic ones."}, "notes": ["The change that spin–orbit coupling makes to the gap is from HSE06 made self-consistent with it.", "In our tests on 16 gaps under 4 eV, HSE06 with the coupling was 0.2 eV narrower than measured on average, and it can be 1 eV narrower in an ionic crystal."], "values": {"band_gap_eV": 2.8, "gap_type": "direct", "valence_top_at": "Γ", "conduction_bottom_at": "Γ", "least_direct_gap_eV": 2.8, "band_gap_with_spin_orbit_eV": 2.63, "least_direct_gap_with_spin_orbit_eV": 2.63}, "structure": {"cell": {"a": 4.35, "c": 12.171}, "sites": [["Ba", "1a", 0, 0, 0], ["Ca", "1b", 0, 0, 0.5], ["Ca", "2h", 0.5, 0.5, 0.2586], ["Se", "1c", 0.5, 0.5, 0], ["Se", "1d", 0.5, 0.5, 0.5], ["Se", "2g", 0, 0, 0.2624]], "relaxed_in": "r²SCAN+rVV10", "starting_structure": "a calculated one from the Open Quantum Materials Database"}, "ground_state": {"method": "r²SCAN+rVV10", "program": "dft", "energy_above_hull_meV_per_atom": 78, "band_gap_eV": 2.31, "magnetic_order": "none"}, "run_times": {"this_property": ["HSE06 single point with band energies (8 atoms, 36 k-points, bands at 2 k-points): 10 s on 16 vCPUs (AMD EPYC).", "r²SCAN+SOC single point with band energies (8 atoms, 32 k-points, with a search for the band edges over many further k-points): 8 s on 16 vCPUs (AMD EPYC).", "HSE06+SOC single point (8 atoms, 36 k-points): 36 s on 16 vCPUs (AMD EPYC).", "r²SCAN single point, 2 runs (8 atoms): 6 s (36 k-points) and 7 s (243 k-points) on 4 vCPUs.", "r²SCAN single point with band energies, 4 runs (8 atoms, 36 k-points): from 4 s (bands at 5 k-points) to 12 s (bands at 40 k-points) on 4 vCPUs, summing to 25 s.", "Together these used 17 vCPU-minutes."]}}